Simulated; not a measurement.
{"formula": "CaPd2Au", "space_group": "P4/mmm", "property": "orbital make-up of the electronic states", "method": {"name": "r²SCAN, with Löwdin's projections of the states", "program": "our DFT code", "known_error": "In our tests on 61 crystals, our DFT code and VASP agreed within 0.05 eV on a centre and 1 point on a share nine times in ten, but another choice of orbitals often changes a share by 10 to 60% of itself, and typically moves a centre by 0.1 eV, or by 0.3 for an early metal's d and 0.7 for a metal's p."}, "notes": ["Our DFT code projects the states on free atoms' orbitals, made orthogonal by Löwdin's method, and our own script averages over energy, so counts and shares are approximate.", "A shell's centre is the mean energy of the middle 80% of its filled states, over all its element's atoms, and its marks are the means around their 10% and 90% points. Its count includes its share of the bonds, so a formally empty shell has one too.", "Energies are from the Fermi level, and states are counted down to −12 eV. A shell may have gaps between its marks, so its centre is a mean and needn't be a level. Weight in a distant band can pull a mark far out, and the centre too.", "Densities of states are of both spins, and are converged to about 5%, except beside narrow peaks and in dips. Those at the Fermi level are averaged over about 0.1 eV, so beside a steep edge they take in its tail.", "The empty d shell of Ca is projected on for the shares, and not for the counts.", "The d shell of Ca is wide enough to take in part of the neighbours' states, so its weight at the Fermi level can be too high.", "These states are calculated without spin–orbit coupling, which would split Au 5d."], "caution": "Some of these results are doubtful; see the notes after them.", "structure": {"cell": {"a": 4.214, "c": 3.975}, "sites": [["Ca", "1a", 0, 0, 0], ["Pd", "2e", 0, 0.5, 0.5], ["Au", "1c", 0.5, 0.5, 0]], "relaxed_in": "r²SCAN", "starting_structure": "a calculated one from the Open Quantum Materials Database"}, "values": {"filled_shells": {"Pd 4d": {"electrons_per_atom": 9.6, "centre_eV": -2.27, "lower_mark_eV": -4.1, "upper_mark_eV": -1.1}, "Au 5d": {"electrons_per_atom": 9.8, "centre_eV": -4.33, "lower_mark_eV": -5.0, "upper_mark_eV": -2.1}}, "states_at_the_fermi_level_per_eV_per_atom": 0.29, "mean_states_per_eV_per_atom_in_ranges_from_the_fermi_level": {"−1.5 to 0 eV": 0.83, "−0.3 to 0 eV": 0.34, "0 to 0.3 eV": 0.26, "0 to 1.5 eV": 0.18}, "shares_at_the_fermi_level_percent": {"Ca 3d": 22, "Pd 4d": 21, "Au 5d": 3, "the rest": 53}, "states_at_the_fermi_level_per_eV_per_atom_of_its_element": {"Ca 3d": 0.25, "Pd 4d": 0.12, "Au 5d": 0.039}}, "ground_state": {"method": "r²SCAN", "program": "our DFT code", "energy_above_hull_meV_per_atom": 8, "magnetic_order": "none"}, "notes_on_the_results": {"notes": ["Within 1.5 eV of the Fermi level the density of states, per eV and atom and averaged over about 0.1 eV, is highest (2.08) at the lower end of that range. Within 1.5 eV of the Fermi level it is lowest (0.13) at +1.00 eV.", "The rest of the states lies in shells that aren't named, such as most elements' outer s, or in no orbital, as between the atoms. At the Fermi level it is so large that the named shells are a poor description. Most metals' empty p shells aren't projected on, so their neighbours' counts and shares take in part of that weight.", "The remaining notes are on the crystal's structure and ground state.", "The crystal lies 8 meV per atom above another structure of this formula, one built by analogy with a form of SrPd₂Au, in space group R-3m."]}, "run_times": {"this_property": ["Our DFT code, r²SCAN single point with density of states, 2 runs (4 atoms, 9×9×9 k-mesh, 4,352-point k-mesh for the density of states): 19 to 26 s each on 4 vCPUs (AMD EPYC).", "Of these, the runs added for the analysis of the shells (methods run: r²SCAN) used 76 vCPU-seconds.", "Of these, the runs added for the analysis of the Fermi level (methods run: r²SCAN) used 1.7 vCPU-minutes.", "A calculation may also rest on runs that weren't added for it."]}}